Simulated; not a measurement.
{"formula": "Ti2TeS2", "space_group": "P2_1/m", "property": "plasma frequency and Fermi velocity", "method": {"name": "r²SCAN", "program": "The DFT code and BoltzTraP2 26.3.1", "known_error": "In our tests on 28 metals, its plasma frequencies missed the measured ones by 13% in the median and were mostly too high, most of all in the magnets Fe and FeSn, at 1.7 and 2.6 times the measured."}, "notes": ["BoltzTraP2 interpolated the bands from 720 irreducible k-points. The sums over the Fermi surface are at 300 K, without spin–orbit coupling. The plasma frequency is Drude's, unscreened. All electrons are taken to have one mean free path λ, which isn't calculated. Correlations that make electrons heavier are left out.", "These are the figures of the magnetic order that is given, and can change much with that order.", "The remaining notes are on the crystal's structure and ground state.", "Without a U, r²SCAN can turn an insulating sulfide or selenide with moments into a metal, as r²SCAN did GaV₄S₈ in our tests, though most such metals had no gap in HSE06 either.", "r²SCAN can give a metal moments that are too large, or that the real one lacks, and can choose the wrong order."], "caution": "The crystal's structure or ground state is in some doubt; see the notes after the results.", "values": {"plasma_frequency_eV": 1.38, "rms_fermi_velocity_1e5_m_per_s": 2.01, "resistivity_times_mean_free_path_1e-16_ohm_m2": 54.1, "lowest_plasma_frequency_eV": 0.39, "highest_plasma_frequency_eV": 2.04, "resistivity_times_mean_free_path_along_best_axis_1e-16_ohm_m2": 25.7, "resistivity_times_mean_free_path_along_worst_axis_1e-16_ohm_m2": 569, "spin_polarisation_of_current_percent": -10}, "structure": {"cell": {"a": 6.581, "b": 3.672, "c": 9.475, "beta": 108.64}, "sites": [["Ti", "2e", 0.1302, 0.25, 0.1382], ["Ti", "2e", 0.3159, 0.25, 0.5093], ["Te", "2e", -0.0044, 0.25, 0.6681], ["S", "2e", 0.5015, 0.25, 0.3303], ["S", "2e", 0.7624, 0.25, 0.9806]], "relaxed_in": "r²SCAN", "starting_structure": "a calculated one from the Open Quantum Materials Database"}, "ground_state": {"method": "r²SCAN", "program": "dft", "energy_above_hull_meV_per_atom": 53, "magnetic_order": "ferrimagnetic", "kind_of_order_is_decided_in_this_method": false}, "notes_on_the_results": {"notes": ["The plasma frequency is 2.04 eV along b, 1.18 at 2° from [101] and 0.39 at 19° from [10−1], with a root mean square of 1.38.", "The resistivity times λ is 25.7 × 10⁻¹⁶ Ω m² along b, 67.9 along [101] and 569 at 20° from [10−1], with a harmonic mean of 54.1.", "The mean plasma frequency is 0.93 eV for the majority spin and 1.02 eV for the minority spin, which add in squares. In these sums the two spins have 0.18 and 0.21 states per eV and atom, with root-mean-square velocities of 1.99 and 2.02 × 10⁵ m/s. With one relaxation time, the current's spin polarisation is 10%, in favour of the minority spin.", "The remaining notes are on the crystal's structure and ground state.", "The magnetic order is undecided, since the lowest states are too close to rank with confidence."]}, "run_times": {"this_property": ["r²SCAN single point with band energies, 5 runs (10 atoms, 400 k-points, spin-polarised): from 22 s (bands at 275 k-points) to 48 s (bands at 720 k-points) on 16 vCPUs (AMD EPYC), summing to 2.7 min.", "BoltzTraP2, band interpolation and Boltzmann transport, 3 runs (10 atoms, 11 bands): from 4 s (104 irreducible k-points) to 5 s (720 irreducible k-points) on 4 vCPUs (AMD EPYC), summing to 14 s.", "Together these used 44 vCPU-minutes."]}}